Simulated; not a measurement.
{"formula": "MgAg3Zn2", "space_group": "P4/mmm", "property": "orbital make-up of the electronic states", "method": {"name": "r²SCAN, with Löwdin's projections of the states", "program": "our DFT code", "known_error": "In our tests on 61 crystals, our DFT code and VASP agreed within 0.05 eV on a centre and 1 point on a share nine times in ten, but another choice of orbitals often changes a share by 10 to 60% of itself, and typically moves a centre by 0.1 eV, or by 0.3 for an early metal's d and 0.7 for a metal's p."}, "notes": ["Our DFT code projects the states on free atoms' orbitals, made orthogonal by Löwdin's method, and our own script averages over energy, so counts and shares are approximate.", "A shell's centre is the mean energy of the middle 80% of its filled states, over all its element's atoms, and its marks are the means around their 10% and 90% points. Its count includes its share of the bonds, so a formally empty shell has one too.", "In our tests against measurement (in arXiv:1505.05245 and arXiv:2007.11150), r²SCAN put the d states of Zn and Cd 1.6 to 3.2 eV too high.", "Energies are from the Fermi level, and states are counted down to −12 eV, or −17 for Zn 3d. A shell may have gaps between its marks, so its centre is a mean and needn't be a level. Weight in a distant band can pull a mark far out, and the centre too.", "Densities of states are of both spins, and are converged to about 5%, except beside narrow peaks and in dips. Those at the Fermi level are averaged over about 0.1 eV, so beside a steep edge they take in its tail."], "caution": "Some of these results are doubtful; see the notes after them.", "values": {"filled_shells": {"Ag 4d": {"electrons_per_atom": 9.9, "centre_eV": -5.39, "lower_mark_eV": -6.6, "upper_mark_eV": -4.5}, "Zn 3d": {"electrons_per_atom": 10.0, "centre_eV": -7.82, "lower_mark_eV": -8.1, "upper_mark_eV": -6.9}}, "states_at_the_fermi_level_per_eV_per_atom": 0.25, "mean_states_per_eV_per_atom_in_ranges_from_the_fermi_level": {"−1.5 to 0 eV": 0.28, "−0.3 to 0 eV": 0.25, "0 to 0.3 eV": 0.23, "0 to 1.5 eV": 0.21}, "shares_at_the_fermi_level_percent": {"Ag 4d": 6, "Zn 3d": 1, "the rest": 93}, "states_at_the_fermi_level_per_eV_per_atom_of_its_element": {"Ag 4d": 0.031, "Zn 3d": 0.004}}, "structure": {"cell": {"a": 3.21, "c": 9.497}, "sites": [["Mg", "1a", 0, 0, 0], ["Ag", "1d", 0.5, 0.5, 0.5], ["Ag", "2h", 0.5, 0.5, 0.1829], ["Zn", "2g", 0, 0, 0.3395]], "relaxed_in": "r²SCAN", "starting_structure": "a calculated one from the Alexandria database"}, "ground_state": {"method": "r²SCAN", "program": "our DFT code", "energy_above_hull_meV_per_atom": 13, "magnetic_order": "none"}, "notes_on_the_results": {"notes": ["Within 1.5 eV of the Fermi level the density of states, per eV and atom and averaged over about 0.1 eV, is highest (0.31) at −1.35 eV. Within 1.5 eV of the Fermi level it is lowest (0.19) at +1.30 eV.", "The rest of the states lies in shells that aren't named, such as most elements' outer s, or in no orbital, as between the atoms. At the Fermi level it is so large that the named shells are a poor description. Most metals' empty p shells aren't projected on, so their neighbours' counts and shares take in part of that weight."]}, "run_times": {"this_property": ["Our DFT code, r²SCAN single point with density of states (6 atoms, 484 k-points, 2,800-point k-mesh for the density of states): 29 s on 4 vCPUs (Intel Xeon)."]}}